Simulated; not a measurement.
{"formula": "RbAg2SbS4", "space_group": "P3_221", "property": "the band gap as a Kohn–Sham gap plus an explicit derivative discontinuity", "method": {"name": "the GLLB-SC potential, starting from the crystal as relaxed in r²SCAN+rVV10", "program": "GPAW 26.7.0", "run_in": "GLLB-SC", "in_general": "Kuisma and colleagues' potential (2010) models exact exchange, and jumps when an electron is added. It runs self-consistently on the ground state's structure, in any antiferromagnetic order, without spin–orbit coupling. Against measured gaps (Tran and Blaha's list, 2017), at measured cells, ours err by 0.35 eV without bias for 29 common s–p semiconductors. They average 0.8 eV too high for 19 wide-gap insulators, and 0.9 too low for four copper(I) compounds. GPAW gives the levels and the discontinuity, and our own scripts find the band edges. Any check in JDFTx uses pseudopotentials from an atomic solver of our own, since it can't read GPAW's files."}, "values": {"band_gap_in_GLLB-SC_in_eV": 1.72, "excess_of_the_least_direct_gap_over_the_band_gap_in_GLLB-SC_in_eV": 0.12}, "structure": {"cell": {"a": 6.617, "c": 16.616}, "sites": [["Rb", "3a", 0.4462, 0, "2/3"], ["Ag", "6c", 0.0952, 0.3912, 0.5719], ["Sb", "3b", 0.2795, 0, "1/6"], ["S", "6c", 0.0189, 0.4969, 0.948], ["S", "6c", 0.0948, 0.7605, 0.5071]], "relaxed_in": "r²SCAN+rVV10", "starting_structure": "a measured one from the Crystallography Open Database"}, "notes_on_the_results": {"notes": ["Band gap in GLLB-SC, by GPAW, on the structure that r²SCAN+rVV10 gave: 1.72 eV, indirect, from A to Γ. At their nearest, the two edges' k-points lie 0.19 Å⁻¹ apart. The least direct gap is 1.83 eV, at a point near k = (0, 0, 0.09). Here k is in the reciprocal axes of the conventional cell.", "The Kohn–Sham levels lie 1.19 eV apart, and the derivative discontinuity raises the empty ones by 0.53 eV.", "Band gap in r²SCAN+rVV10 itself, by our DFT code in the ground state: 1.03 eV, indirect, from A to Γ."]}, "run_times": {"this_calculation": ["GPAW, GLLB-SC ground state and band-edge search (24 atoms, 36 k-points): 40 min on 16 vCPUs (Intel Xeon)."]}}